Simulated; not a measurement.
{"formula": "HgGaPaO5", "space_group": "C2/c", "property": "effective masses", "method": {"name": "r²SCAN without spin–orbit coupling or phonons, as the bare bands' conductivity masses, averaged over each edge's carriers at 300 K", "program": "The DFT code and BoltzTraP2 26.3.1", "known_error": "We have no test on f bands, whose masses depend strongly on the functional."}, "notes": ["A carrier's mass is the harmonic mean over directions.", "The distance to the next band is the least at one k-point, among the states within 0.1 eV of the edge.", "In reality an actinide's 5f bands are much changed by spin–orbit coupling and by correlation, which are left out, so the figures for any edge that is made of them are only a rough guide.", "Coordinates of k are in the reciprocal axes of the conventional cell.", "The remaining notes are on the crystal's structure and ground state.", "Few compounds of Pa have been made, so a missing competing phase is likelier than usual.", "Where empty 5f levels set the gap, that in r²SCAN can be far narrower than a hybrid functional's, and we haven't tested it against measurement.", "With spin–orbit coupling a gap in r²SCAN is usually too narrow, so it needn't be nearer the real one than the gap without."], "values": {"electron_mass_mₑ": 0.96, "electron_masses_by_direction_mₑ": {"along b": 0.87, "normal to the bc plane": 0.89, "along c": 1.2}, "electron_density_of_states_mass_mₑ": 0.94, "effective_density_of_conduction_states_at_300_K_per_cm3": 2.3e+19, "conduction_bottom_at": "Γ", "distance_to_the_next_conduction_band_eV": 0.68, "hole_mass_mₑ": 2.3, "hole_masses_by_direction_mₑ": {"at 5° from [10−1]": 0.88, "along b": 8.3, "at 6° from [101]": 19}, "hole_density_of_states_mass_mₑ": 9.3, "effective_density_of_valence_states_at_300_K_per_cm3": 7.1e+20, "valence_top_at": "near k = (0.03, 0.61, 0.03)", "distance_to_the_next_valence_band_eV": 0.13}, "structure": {"cell": {"a": 8.191, "b": 8.97, "c": 8.301, "beta": 117.87}, "sites": [["Hg", "4e", 0, 0.0688, 0.25], ["Ga", "4e", 0, 0.4099, 0.25], ["Pa", "4c", 0.25, 0.25, 0], ["O", "4e", 0, 0.8373, 0.25], ["O", "8f", 0.0844, 0.2679, 0.1446], ["O", "8f", 0.183, 0.4703, 0.9125]], "relaxed_in": "r²SCAN", "starting_structure": "a calculated one from the Alexandria database"}, "ground_state": {"method": "r²SCAN", "program": "dft", "energy_above_hull_meV_per_atom": 92, "magnetic_order": "none"}, "run_times": {"this_property": ["r²SCAN single point with band energies, 6 runs (16 atoms, 36 k-points): from 9 s (bands at 55 k-points) to 29 s (bands at 320 k-points) on 16 vCPUs, summing to 1.8 min.", "r²SCAN single point with band energies (16 atoms, 36 k-points, bands at 1 k-point): 12 s on 4 vCPUs (Intel Xeon).", "BoltzTraP2, band interpolation and Boltzmann transport (16 atoms, 6 bands, 646 irreducible k-points): 22 s on 4 vCPUs (Intel Xeon).", "Together these used 31 vCPU-minutes."]}}